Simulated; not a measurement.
{"formula": "W2AlB", "space_group": "P6_3/mmc", "property": "optical response and colour of a metal", "method": {"name": "r²SCAN", "program": "dft", "known_error": "In our tests on 21 metals, its reflectance near 633 nm missed the measured one by 4 percentage points in the median, but by 19 to 28 in copper, TiN and AuAl₂, and in an earlier test by 38 in VN."}, "notes": ["The spectrum is that of independent particles, without local fields or spin–orbit coupling. The free electrons' damping isn't calculated, but taken as 0.1 eV. The transitions between bands are smeared by 0.1 eV, and their lifetimes, which would smooth peaks and dips, are left out.", "A reflectance is a flat surface's at normal incidence, and the colour is that of its mirror reflection in daylight. They and ε are means over polarisations. The film is free-standing and has that mean ε, and the sunlight is AM1.5G. The sphere is far smaller than the wavelength, and a value for a range is a mean over photon energy. The dip is the lowest clear local minimum from 390 to 750 nm, and its place is only rough.", "The lowest plasmon is taken as the first energy at which ε₁ rises through zero with an ε₂ under 2, or under 5 if that zero is sharp. The strongest peak of energy loss can lie far higher. Over 8 eV ε₁ often grazes zero, so the plasmon can be many eV wide, and another zero could have counted. Its energy hasn't been tested against measurement."], "structure": {"cell": {"a": 3.058, "c": 13.389}, "sites": [["W", "4f", "1/3", "2/3", 0.5919], ["Al", "2c", "1/3", "2/3", 0.25], ["B", "2a", 0, 0, 0]], "relaxed_in": "r²SCAN", "starting_structure": "a calculated one from the Open Quantum Materials Database"}, "values": {"unscreened_plasma_energy_of_free_electrons_eV": 5.09, "least_unscreened_plasma_energy_over_polarisations_eV": 3.16, "polarisation_of_plasmon_and_onset": "across c", "lowest_plasmon_eV": 22.78, "interband_onset_eV": null, "reflectance_percent": {"450 nm": 41, "550 nm": 43, "633 nm": 46, "650 nm": 46}, "permittivity_at_633_nm": {"ε1": 7.4, "ε2": 14}, "dip_in_reflectance": {"wavelength_nm": 480, "reflectance_percent": 40}, "interband_ε2": {"0.5 eV": 30, "0.75 eV": 27, "1 eV": 15, "1.25 eV": 10, "1.5 eV": 10, "2 eV": 14, "3 eV": 14, "5 eV": 15}, "colour_CIELAB": {"L*": 72, "a*": 2, "b*": 3, "C*": 4}, "sunlight_absorbed_by_an_opaque_piece_percent": 48, "daylight_through_a_10_nm_film_percent": 31, "width_of_hyperbolic_range_eV": 0.07, "absorption_of_a_small_sphere_in_water_um2_per_um3": {"400 to 700 nm": 12, "700 to 1350 nm": 6.9}, "mean_interband_ε2_from_800_to_2500_nm": 18}, "ground_state": {"method": "r²SCAN", "program": "dft", "energy_above_hull_meV_per_atom": 123, "magnetic_order": "none"}, "notes_on_the_results": {"notes": ["The free electrons' plasma energy is 5.09 eV (5.8 across c and 3.2 along c). The plasmon is given for light polarised across c, where the crystal conducts best. That polarisation's ε₁ first rises through zero at 1.53 eV, but with an ε₂ of 12 that is too damped to count as a plasmon. The lowest zero that is sharp, or has little loss, is the plasmon at 22.78 eV.", "Up to 8 eV, the mean ε₂ of the transitions between bands has a local peak of 18 at 3.8 eV. For light polarised across c, the ε₂ of the transitions between bands is already over 1 at 0.3 eV, the lowest energy that is looked at, so no onset is given. A clear window, in which it stays under 1 just above the plasmon, is looked for only where the plasmon lies under 5 eV.", "Between 0.5 and 5 eV, a small sphere of it in water absorbs with its most prominent peak at 1.44 eV, where its cross-section for each volume is 11 μm² per μm³ and ε is −3.4 + 11i for the polarisation that absorbs most. By 5 eV that cross-section has risen further, to 36. The sphere's plasmon needs ε₁ near −3.5 and a small ε₂.", "From 1.19 eV to 1.26 eV the crystal is hyperbolic: ε₁ is negative for one polarisation and positive for another, and in both larger in size than ε₂. The loss matters least at 1.23 eV, where ε is −14 + 13i across c and 12 + 11i along c. Its lower end is set by the positive ε₁, and just beyond it ε is 11 + 11i along c. Its upper end is set by the negative ε₁, and just beyond it ε is −12 + 12i across c."]}, "run_times": {"this_property": ["r²SCAN single point with independent-particle optics (8 atoms, 784 k-points, 92 bands, k·p interpolation between the k-points): 87 s on 4 vCPUs (Intel Xeon)."]}}